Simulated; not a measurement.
{"formula": "ScAgGe", "space_group": "P-6m2", "property": "plasma frequency and Fermi velocity", "method": {"name": "r²SCAN", "program": "The DFT code and BoltzTraP2 26.3.1", "known_error": "In our tests on 28 metals, its plasma frequencies missed the measured ones by 13% in the median and were mostly too high, most of all in the magnets Fe and FeSn, at 1.7 and 2.6 times the measured."}, "notes": ["BoltzTraP2 interpolated the bands from 384 irreducible k-points. The sums over the Fermi surface are at 300 K, without spin–orbit coupling. The plasma frequency is Drude's, unscreened. All electrons are taken to have one mean free path λ, which isn't calculated. Correlations that make electrons heavier are left out."], "structure": {"cell": {"a": 4.342, "c": 6.892}, "sites": [["Sc", "1a", 0, 0, 0], ["Sc", "1b", 0, 0, 0.5], ["Ag", "2h", "1/3", "2/3", 0.205], ["Ge", "2i", "2/3", "1/3", 0.298]], "relaxed_in": "r²SCAN", "starting_structure": "a guess, made by putting other elements into a known structure and scaling its cell"}, "values": {"plasma_frequency_eV": 1.56, "rms_fermi_velocity_1e5_m_per_s": 3.38, "resistivity_times_mean_free_path_1e-16_ohm_m2": 83.3, "lowest_plasma_frequency_eV": 0.99, "highest_plasma_frequency_eV": 1.77, "resistivity_times_mean_free_path_along_best_axis_1e-16_ohm_m2": 68.5, "resistivity_times_mean_free_path_along_worst_axis_1e-16_ohm_m2": 146}, "ground_state": {"method": "r²SCAN", "program": "dft", "energy_above_hull_meV_per_atom": 120, "magnetic_order": "none"}, "notes_on_the_results": {"notes": ["The plasma frequency is 1.77 eV in the ab plane and 0.99 along c, with a root mean square of 1.56. On their own k-mesh, these sums have 0.15 states per eV and atom at the Fermi level.", "The resistivity times λ is 68.5 × 10⁻¹⁶ Ω m² in the ab plane and 146 along c, with a harmonic mean of 83.3.", "The remaining notes are on the crystal's structure and ground state.", "The crystal lies 120 meV per atom above another structure of this formula, one from the Materials Project in space group P-62m."]}, "run_times": {"this_property": ["r²SCAN single point with band energies, 2 runs (6 atoms, 486 k-points): 9 s (bands at 64 k-points) and 14 s (bands at 162 k-points) on 4 vCPUs (AMD EPYC).", "r²SCAN single point with band energies, 3 runs (6 atoms, 486 k-points): from 8 s to 13 s (both of those: bands at 320 k-points) on 16 vCPUs, summing to 30 s.", "BoltzTraP2, band interpolation and Boltzmann transport, 3 runs (6 atoms, 4 bands): from 3 s (64 irreducible k-points) to 4 s (384 irreducible k-points) on 4 vCPUs (AMD EPYC), summing to 10 s.", "Together these used 10 vCPU-minutes."]}}